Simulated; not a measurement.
{"formula": "RbZn2(SeO3)2(OH)", "space_group": "P-1", "property": "orbital make-up of the electronic states", "method": {"name": "r²SCAN, with Löwdin's projections of the states", "program": "our DFT code", "known_error": "In our tests on 61 crystals, our DFT code and VASP agreed within 0.05 eV on a centre and 1 point on a share nine times in ten, but another choice of orbitals often changes a share by 10 to 60% of itself, and typically moves a centre by 0.1 eV, or by 0.3 for an early metal's d and 0.7 for a metal's p."}, "notes": ["Our DFT code projects the states on free atoms' orbitals, made orthogonal by Löwdin's method, and our own script averages over energy, so counts and shares are approximate.", "A shell's centre is the mean energy of the middle 80% of its filled states, over all its element's atoms, and its marks are the means around their 10% and 90% points. Its count includes its share of the bonds, so a formally empty shell has one too.", "What a shell has below the lowest energy that is counted, as in the 2s bands of N, O and F, is left out, so its count can be short.", "In our tests against measurement (in arXiv:1505.05245 and arXiv:2007.11150), r²SCAN put the d states of Zn and Cd 1.6 to 3.2 eV too high.", "Energies are from the valence-band top, and states are counted down to −12 eV, or −17 for Rb 4p and Zn 3d. A shell may have gaps between its marks, so its centre is a mean and needn't be a level. Weight in a distant band can pull a mark far out, and the centre too.", "The shares of the highest filled and the lowest empty state are means over any states that are degenerate with them. Those within 0.3 eV can differ, since a flatter band nearby can outweigh that state.", "The rest of the states lies in shells that aren't named, such as most elements' outer s, or in no orbital, as between the atoms. Most metals' empty p shells aren't projected on, so their neighbours' counts and shares take in part of that weight.", "These states are calculated without spin–orbit coupling, which would split Rb 4p and Se 4p.", "The remaining notes are on the crystal's structure and ground state.", "The gap in r²SCAN is typically 20 to 30% too narrow, by our tests."], "structure": {"cell": {"a": 4.903, "b": 7.371, "c": 11.818, "alpha": 89.73, "beta": 102.07, "gamma": 108.9}, "sites": [["Rb", "2i", 0.0352, 0.3731, 0.2098], ["Zn", "2i", 0.3007, 0.0069, 0.1434], ["Zn", "2i", 0.4203, 0.7043, 0.5753], ["H", "2i", 0.4074, 0.9714, 0.3478], ["Se", "2i", 0.1429, 0.2557, 0.5966], ["Se", "2i", 0.3701, 0.262, 0.9257], ["O", "2i", 0.1338, 0.0387, 0.8774], ["O", "2i", 0.1974, 0.2956, 0.4604], ["O", "2i", 0.2221, 0.7624, 0.4257], ["O", "2i", 0.3147, 0.4793, 0.6655], ["O", "2i", 0.3097, 0.7533, 0.1022], ["O", "2i", 0.4261, 0.251, 0.0727], ["O", "2i", 0.4703, 0.0871, 0.3065]], "relaxed_in": "r²SCAN", "starting_structure": "a calculated one from the Materials Project"}, "values": {"filled_shells": {"Rb 4p": {"electrons_per_atom": 6.0, "centre_eV": -8.62, "lower_mark_eV": -8.7, "upper_mark_eV": -8.4}, "Zn 3d": {"electrons_per_atom": 9.9, "centre_eV": -4.1, "lower_mark_eV": -5.5, "upper_mark_eV": -2.0}, "H 1s": {"electrons_per_atom": 0.3, "centre_eV": -5.54, "lower_mark_eV": -6.2, "upper_mark_eV": -3.3}, "Se 4p": {"electrons_per_atom": 2.1, "centre_eV": -4.63, "lower_mark_eV": -6.4, "upper_mark_eV": -1.2}, "O 2p": {"electrons_per_atom": 5.1, "centre_eV": -2.59, "lower_mark_eV": -6.2, "upper_mark_eV": -0.5}}, "shares_within_0.3_eV_of_the_valence_band_top_percent": {"O 2p": 75, "Zn 3d": 8, "Se 4p": 7, "the rest": 10}, "shares_within_0.3_eV_of_the_conduction_band_bottom_percent": {"Se 4p": 44, "O 2p": 22, "H 1s": 1, "the rest": 32}, "shares_of_the_highest_filled_state_percent": {"O 2p": 75, "Se 4p": 7, "Zn 3d": 7, "the rest": 11}, "shares_of_the_lowest_empty_state_percent": {"Se 4p": 44, "O 2p": 22, "H 1s": 2, "the rest": 32}}, "ground_state": {"method": "r²SCAN", "program": "our DFT code", "energy_above_hull_meV_per_atom": 0, "magnetic_order": "none"}, "notes_on_the_results": {"notes": ["The highest energy at which Rb 4p holds most of the states is −8.51 eV, and the next band begins 2.10 eV above that."]}, "run_times": {"this_property": ["Our DFT code, r²SCAN single point with density of states (26 atoms, 72 k-points, 480-point k-mesh for the density of states): 76 s on 16 vCPUs (AMD EPYC)."]}}